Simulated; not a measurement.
{"material": "amorphous Co₆₇Hf₂₀Nb₁₃", "nominal_atomic_percent": {"Co": 67.0, "Hf": 20.0, "Nb": 13.0}, "how_its_cells_were_made": "The learned potential PET-OMat-S 1.0 cooled 4 melts of about 100 atoms (starting temperature 1900 to 2200 K) at 15 to 17 K/ps, with its pressure corrected to DFT's, to 45% of their starting temperature, and then to 300 K in a few ps. VASP, in r²SCAN at one k-point, with collinear spin from a ferromagnetic start, then relaxed each glass's atoms and volume at 0 K. So fast a quench leaves more disorder than a real glass has, and the composition may really crystallise or unmix.", "cell": "Number 2 of 4. One cell's values scatter about the glass's.", "atoms_in_the_cell": {"Co": 67, "Hf": 20, "Nb": 13}, "structure": {"method": "A learned potential's quench, relaxed in r²SCAN by VASP.", "cubic_cell_side_angstrom": 11.108, "positions_angstrom": {"Co": [[6.16, 2.62, 4.75], [6.12, 9.92, 3.73], [5.34, 0.21, 8.0], [1.88, 3.62, 6.59], [7.68, 6.33, 0.48], [4.8, 0.5, 5.65], [3.79, 2.61, 5.15], [9.36, 10.94, 6.86], [8.5, 9.54, 10.68], [4.48, 9.99, 1.52], [6.24, 4.52, 8.56], [9.51, 8.54, 8.38], [4.04, 6.24, 4.29], [4.51, 7.97, 2.57], [0.05, 2.58, 4.59], [2.75, 7.72, 9.06], [0.07, 8.99, 3.17], [9.35, 3.75, 8.16], [8.9, 10.18, 2.46], [5.43, 1.32, 0.62], [9.11, 1.86, 3.01], [8.8, 3.85, 4.13], [8.74, 8.24, 3.77], [1.13, 6.81, 10.82], [7.37, 0.82, 3.94], [1.99, 0.65, 9.08], [9.05, 1.97, 5.71], [10.26, 2.74, 10.35], [6.0, 2.78, 10.14], [5.38, 2.47, 7.21], [2.97, 5.47, 10.34], [8.47, 6.16, 5.25], [11.06, 10.46, 1.22], [0.25, 6.96, 8.18], [6.39, 5.03, 4.25], [7.96, 10.0, 5.21], [5.13, 8.71, 8.49], [3.12, 1.55, 7.25], [5.72, 5.86, 2.1], [1.2, 4.27, 0.89], [8.96, 6.15, 7.71], [6.31, 6.39, 6.83], [9.63, 10.99, 9.21], [10.63, 6.39, 4.03], [0.19, 0.71, 10.46], [1.69, 2.6, 10.5], [10.24, 5.33, 0.51], [4.17, 1.26, 9.69], [2.36, 5.73, 7.86], [3.34, 9.8, 10.07], [1.69, 8.25, 6.91], [5.68, 9.47, 6.24], [2.5, 2.3, 2.83], [5.56, 5.15, 10.82], [7.92, 8.05, 6.56], [1.4, 9.78, 5.17], [9.2, 3.49, 1.37], [1.87, 10.72, 2.9], [1.55, 6.09, 5.81], [7.02, 0.85, 6.31], [0.63, 6.48, 2.06], [6.88, 0.09, 1.82], [9.75, 6.83, 9.93], [0.46, 10.44, 7.23], [4.66, 6.16, 8.69], [4.49, 3.96, 3.31], [10.83, 4.3, 2.86]], "Hf": [[10.36, 11.11, 4.41], [7.83, 1.76, 8.54], [3.07, 5.89, 1.83], [6.78, 3.26, 2.02], [4.63, 1.11, 3.08], [0.05, 1.89, 7.67], [5.91, 10.36, 10.45], [9.98, 8.03, 1.08], [7.5, 4.04, 6.43], [6.95, 8.5, 1.66], [7.16, 7.26, 9.34], [0.71, 9.3, 9.61], [10.57, 4.69, 6.09], [0.4, 4.7, 9.27], [3.88, 3.28, 0.81], [0.29, 1.88, 1.85], [10.42, 8.17, 5.89], [8.67, 1.06, 0.39], [3.51, 3.54, 8.82], [4.54, 7.61, 10.98]], "Nb": [[1.93, 7.59, 4.0], [2.73, 0.45, 0.56], [1.95, 4.35, 4.16], [1.98, 8.73, 1.26], [8.23, 4.32, 10.24], [6.3, 7.54, 4.5], [3.77, 9.63, 4.36], [7.48, 9.95, 8.05], [3.97, 7.48, 6.56], [8.37, 5.9, 2.73], [1.95, 1.13, 5.07], [4.45, 4.67, 6.16], [3.14, 10.15, 7.42]]}}, "density": {"method": "The volume that VASP's r²SCAN gave after the learned potential's quench.", "known_error": "Against 31 measured amorphous metals it was 3% high on average, and its root-mean-square error in a change was 9%.", "g_per_cm3": 10.6}}